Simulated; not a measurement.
{"formula": "Na2MnHf2Se6", "space_group": "C2/m", "property": "magnetic ordering temperature, exchange couplings and magnons", "method": {"name": "r²SCAN+rVV10 fit to collinear orders' energies, with a classical Monte Carlo", "program": "The DFT code and UppASD 6.0.2", "known_error": "On insulators in our tests, it came within a quarter of the measured ordering temperature for 8 of 17, and was mostly too high."}, "notes": ["These values belong to the calculated collinear order, which may well not be the real one, and another order would have others.", "The couplings are from the energies of collinear orders, with the relaxed crystal held. 10 runs were made, in cells of up to 22 atoms. The k-meshes have 18 to 24 points.", "The model leaves out anisotropy, which can hold a collinear order against a small gain.", "The Curie–Weiss temperature is much rougher than an ordering temperature, and can have the wrong sign where couplings compete.", "A coupling's neighbours are the number of such pairs that an atom of its first site has, on average.", "With the same couplings, quantum spins S would have mean-field and Curie–Weiss temperatures (S + 1)/S times as large as these classical ones.", "For Cr, Mn, Fe and Ni, r²SCAN's couplings are about 1.2 to 2.2 times too strong (judging by Alaei et al., arXiv:2504.15764). Classical spins order too low, which partly hides that in the temperature.", "The values leave out spin–orbit coupling.", "The remaining notes are on the crystal's structure and ground state.", "Without a U, the gap in r²SCAN+rVV10 of a compound with moments on an open d shell can be several times too narrow.", "r²SCAN+rVV10 can choose the wrong magnetic order, or give one to a crystal that really has none."], "caution": "Some of these results are doubtful; see the notes after them.", "structure": {"cell": {"a": 6.628, "b": 11.546, "c": 7.258, "beta": 107.56}, "sites": [["Na", "4g", 0, 0.164, 0], ["Mn", "2c", 0, 0, 0.5], ["Hf", "4h", 0, 0.3329, 0.5], ["Se", "4i", 0.2676, 0, 0.2807], ["Se", "8j", 0.2427, 0.1693, 0.7203]], "relaxed_in": "r²SCAN+rVV10", "starting_structure": "a calculated one from the Alexandria database"}, "values": {"neel_temperature_K": null, "mean_field_temperature_K": null, "curie_weiss_temperature_K": -22, "model_keeps_the_order": false, "magnon_bandwidth_meV": null, "mean_spins_with_what_they_induce_μB": {"Mn": 5.0}, "chief_couplings": [{"pair": "Mn–Mn", "distance_Å": 6.63, "neighbours": 2, "spins": "opposed", "J_meV": -1.14}, {"pair": "Mn–Mn", "distance_Å": 6.66, "neighbours": 4, "spins": "half opposed", "J_meV": -0.77}, {"pair": "Mn–Mn", "distance_Å": 7.26, "neighbours": 2, "spins": "parallel", "J_meV": -0.06}, {"pair": "Mn–Mn", "distance_Å": 8.22, "neighbours": 2, "spins": "opposed", "J_meV": 0.49}, {"pair": "Mn–Mn", "distance_Å": 9.08, "neighbours": 4, "spins": "half opposed", "J_meV": -0.31}]}, "ground_state": {"method": "r²SCAN+rVV10", "program": "dft", "energy_above_hull_meV_per_atom": 7, "magnetic_order": "antiferromagnetic"}, "notes_on_the_results": {"notes": ["They are fitted to E = −Σ J e·e over pairs of unit vectors, so a positive J favours parallel spins. There are 5 couplings, out to 9.1 Å, which take in those of longer bonds. They have as many terms as there are energies, so nothing tests the fit. One of the orders lies 1.1 meV per spin below the calculated order.", "All of one atom's couplings add up to: Mn +1.20 meV. In such a sum each counts as positive where it favours this order. In the model, parallel spins lie 3.5 meV per spin above this order, with the structure held.", "Cooled in UppASD, the model ends in a spiral or canted state, 1.7 meV per spin below this order. That gain is 74.3% of the cooled state's energy. In that state the Mn–Mn pairs at 6.66 Å that are parallel in this order have a mean cosine of −0.38, and the Mn–Mn pairs at 8.22 Å that are opposed in this order have a mean cosine of +0.81.", "In a classical Monte Carlo (UppASD) the cooled state orders at 11 K, against 18 K in mean field. Since that state isn't the collinear order that was calculated, neither of its temperatures is given as a value."]}, "run_times": {"this_property": ["r²SCAN+rVV10 single point, 10 runs (22 atoms, spin-polarised): from 9 s (24 k-points) to 43 s (18 k-points) on 16 vCPUs, summing to 3.9 min.", "UppASD, classical Heisenberg Monte Carlo temperature scan with the model's ground state (2 spins and 14 couplings per cell, supercells of some thousands of spins): 19 s on 16 vCPUs (AMD EPYC).", "Together these used 67 vCPU-minutes."]}}